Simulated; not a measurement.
{"formula": "Cs3Rb2PuO6", "space_group": "C2/m", "property": "magnetic ground state among collinear orders", "method": {"name": "r²SCAN+U (U = 1 eV on Pu)", "program": "dft", "known_error": "Our tests don't give its error for the magnetic order of a compound of Np or Pu, and it can choose the wrong order, or give one to a crystal that really has none."}, "notes": ["The moments are spins alone, and a site's is that within a sphere whose radius is about 0.4 of its atom's shortest bond.", "A label such as O1 counts that element's sites, in the structure's order.", "The values with spin–orbit coupling rest on a further run, with no atom moved and the spins started along c. All the others leave it out. A small change in an actinide's spin doesn't show that the coupling matters little.", "The moments on plutonium are the spins alone, without the orbital moment, which opposes the spin and is usually as large or larger. The real moments on plutonium, and their order, may be quite different, or they may vanish.", "With spin–orbit coupling a gap in r²SCAN+U is usually too narrow, so it needn't be nearer the real one than the gap without."], "caution": "Some of these results are doubtful; see the notes after them.", "structure": {"cell": {"a": 6.858, "b": 11.823, "c": 6.868, "beta": 108.78}, "sites": [["Cs", "2a", 0, 0, 0], ["Cs", "4g", 0, 0.3293, 0], ["Rb", "4h", 0, 0.166, 0.5], ["Pu", "2d", 0, 0.5, 0.5], ["O", "4i", 0.3222, 0, 0.6875], ["O", "8j", 0.1802, 0.3798, 0.6782]], "relaxed_in": "r²SCAN+U (U = 1 eV on Pu)", "starting_structure": "a calculated one from the Alexandria database"}, "values": {"magnetic_order": "ferromagnetic", "kind_of_order_is_decided_in_this_method": false, "net_moment_μB_per_formula_unit": 1.0, "magnetisation_T": 0.044, "site_moments_μB": {"Pu": 1.31, "O1": -0.09, "O2": -0.09}, "with_spin_orbit": {"sizes_of_spin_moments_μB": {"Pu": 1.19}, "net_spin_moment_μB_per_formula_unit": 0.97}, "without_it_on_the_same_k_points": {"sizes_of_spin_moments_μB": {"Pu": 1.31}, "net_spin_moment_μB_per_formula_unit": 1.0}, "list_of_orders": [{"order": "spins opposed in half of the Pu–Pu pairs at 6.83 Å and all at 6.86 Å", "energy_meV_per_magnetic_atom": -0.1}, {"order": "spins opposed in none of the Pu–Pu pairs at 6.83 Å and half at 6.86 Å", "energy_meV_per_magnetic_atom": -0.1}, {"order": "spins opposed in half of the Pu–Pu pairs at 6.83 Å and half at 6.86 Å", "energy_meV_per_magnetic_atom": 0.0}, {"order": "spins opposed in all of the Pu–Pu pairs at 6.83 Å and none at 6.86 Å", "energy_meV_per_magnetic_atom": 0.0}, {"order": "parallel spins", "energy_meV_per_magnetic_atom": 0}]}, "ground_state": {"method": "r²SCAN+U", "program": "dft", "energy_above_hull_meV_per_atom": 0}, "notes_on_the_results": {"notes": ["By their coarse meshes of k-points, the list's energies can be several meV off.", "The lowest orders that were compared lie within 1 meV per magnetic atom of each other, so in this method the crystal would order only below about 10 K, if at all, unless other pairs of spins couple more strongly.", "The magnetic order is undecided, since the lowest states are too close to rank with confidence. One of them has opposed spins and no net moment, and the values are for another.", "This is the lowest state found from seven collinear starts. The list's distances and energies, per Pu, are from rougher runs with fewer k-points, on the structure relaxed from parallel spins. With the full k-points, and relaxed only where that promised a gain, the best other state lies within 0.1 meV per Pu of it. In the rougher runs, an opposed order at 0.0 meV per Pu has a gap in r²SCAN+U that is 0.05 eV wider than parallel spins'. The list leaves out further states, from 0.0 up.", "The electrons with a U may settle in several states, and this is the lowest that a search found in this cell."]}}